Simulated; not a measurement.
{"formula": "TiO2", "space_group": "Pbca", "property": "orbital make-up of the electronic states", "method": {"name": "r²SCAN, with Löwdin's projections of the states", "program": "our DFT code", "known_error": "In our tests on 61 crystals, our DFT code and VASP agreed within 0.05 eV on a centre and 1 point on a share nine times in ten, but another choice of orbitals often changes a share by 10 to 60% of itself, and typically moves a centre by 0.1 eV, or by 0.3 for an early metal's d and 0.7 for a metal's p."}, "notes": ["Our DFT code projects the states on free atoms' orbitals, made orthogonal by Löwdin's method, and our own script averages over energy, so counts and shares are approximate.", "A shell's centre is the mean energy of the middle 80% of its filled states, over all its element's atoms, and its marks are the means around their 10% and 90% points. Its count includes its share of the bonds, so a formally empty shell has one too.", "What a shell has below the lowest energy that is counted, as in the 2s bands of N, O and F, is left out, so its count can be short.", "Energies are from the valence-band top, and states are counted down to −12 eV. A shell may have gaps between its marks, so its centre is a mean and needn't be a level. Weight in a distant band can pull a mark far out, and the centre too.", "The shares of the highest filled and the lowest empty state are means over any states that are degenerate with them. Those within 0.3 eV can differ, since a flatter band nearby can outweigh that state.", "The rest of the states lies in shells that aren't named, such as most elements' outer s, or in no orbital, as between the atoms. Most metals' empty p shells aren't projected on, so their neighbours' counts and shares take in part of that weight.", "The remaining notes are on the crystal's structure and ground state.", "The gap in r²SCAN is typically 20 to 30% too narrow, by our tests."], "values": {"filled_shells": {"Ti 3d": {"electrons_per_atom": 1.9, "centre_eV": -3.33, "lower_mark_eV": -4.6, "upper_mark_eV": -1.3}, "O 2p": {"electrons_per_atom": 4.9, "centre_eV": -2.46, "lower_mark_eV": -4.4, "upper_mark_eV": -0.7}}, "shares_within_0.3_eV_of_the_valence_band_top_percent": {"O 2p": 95, "Ti 3d": 4, "the rest": 1}, "shares_within_0.3_eV_of_the_conduction_band_bottom_percent": {"Ti 3d": 92, "O 2p": 7, "the rest": 1}, "shares_of_the_highest_filled_state_percent": {"O 2p": 98, "Ti 3d": 1, "the rest": 1}, "shares_of_the_lowest_empty_state_percent": {"Ti 3d": 92, "O 2p": 7, "the rest": 1}}, "structure": {"cell": {"a": 5.136, "b": 9.188, "c": 5.453}, "sites": [["Ti", "8c", 0.1382, 0.129, 0.0945], ["O", "8c", 0.0354, 0.7303, 0.11], ["O", "8c", 0.1829, 0.5102, 0.3509]], "relaxed_in": "r²SCAN", "starting_structure": "a measured one from the Crystallography Open Database"}, "ground_state": {"method": "r²SCAN", "program": "our DFT code", "energy_above_hull_meV_per_atom": 0, "magnetic_order": "none"}, "run_times": {"this_property": ["Our DFT code, r²SCAN single point with density of states (24 atoms, 75 k-points, 660-point k-mesh for the density of states): 45 s on 16 vCPUs (AMD EPYC)."]}}